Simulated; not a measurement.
{"material": "amorphous SiO₂/largely crystalline HfO₂ with an oxide layer of 75% Rb and 25% Mg", "family": "dipole layers between amorphous silica and largely crystalline hafnia", "design": {"dopant": "Rb", "codopant": "Mg", "share": 25}, "added_cations_1e14_per_cm2": {"Mg": 1.81, "Rb": 5.44}, "method": "Learned potentials made this structure. NEP89 quenched the two films, and PET-MAD relaxed them, and then, with every mass set to 25 u, melted the middle of the stack at 5000 K, held it at 3200 K for 4.5 ps, cooled it to 1400 K in 9 ps and then to 100 K, and relaxed it. r²SCAN at 500 eV (PAW, Γ point, dipole correction) then relaxed it for up to 12 steps, towards 0.12 eV/Å. Atoms tagged 0 stayed where the potentials put them, and those tagged 2 moved as one body. The undoped stacks' and crystalline oxides' values were calculated beforehand in the DFT code, with the same PAW files. A threshold shift is the vacuum step of a blank, which is the same stack with a layer of HfO₂, less this stack's.", "check_against_measurements": "This method missed its check: for six elements, differences between mean shifts were 0.32 V off, where 0.25 was allowed and predicting no change gives 0.44. That supports a large change's direction, and not its size. The other quantities are unchecked. No measured shift was compared for Rb.", "limits": "There is no silicon channel, gate metal or fixed charge, and the layer was put at the interface by hand. The potentials have no explicit long-range electrostatics. PET-MAD's energies favour large dipoles more than r²SCAN's do, so it probably exaggerates differences between layers. The slab's free faces can set its gap. The melt's height is fixed by an assumed volume for each oxide, which the added thickness mostly repeats.", "note": "This is one small glass. Its step scatters from glass to glass by 0.6 to 1.2 V, depending on the layer, so only the mean of many is a prediction. A state's shares are as the DFT code divides it among the atoms, and another division would give other shares.", "zero_of_the_shifts": "The blank only adds HfO₂ to HfO₂, which should shift nothing, yet its vacuum step lies 0.26 ± 0.05 V from that of the stack with no layer, for an unknown cause. So the zero of these shifts is unsure by about that much, and those from the blank were mostly more negative than the measured ones.", "threshold_shift_of_all_cells_V": {"mean": -1.719, "standard_error": 0.12, "cells": 122, "mean_from_the_stack_with_no_layer": -1.463}, "r2SCAN": {"vacuum_step_hafnia_less_silica_eV": -1.849, "slab_gap_eV": 3.028, "highest_filled_state_shares": {"Si": 0.05, "O": 0.94, "Hf": 0.0, "Rb": 0.01, "Mg": 0.0}, "lowest_empty_state_shares": {"Si": 0.0, "O": 0.41, "Hf": 0.59, "Rb": 0.0, "Mg": 0.0}, "threshold_shift_V": -0.016, "largest_force_left_eV_per_angstrom": 0.114, "dopants": {"Mg": {"effective_coordination_number": 3.91, "oxygen_bond_angstrom": 1.988, "share_of_its_oxygens_on_Si": 0.44, "share_of_its_oxygens_on_Hf": 0.78}, "Rb": {"effective_coordination_number": 5.18, "oxygen_bond_angstrom": 2.904, "share_of_its_oxygens_on_Si": 0.88, "share_of_its_oxygens_on_Hf": 0.17}}, "Si_O_Si_bridges": 41, "oxygens_on_one_Si": 14, "O_O_bonds": 0}, "structure_from_the_learned_potentials": {"cell_angstrom": [10.5, 10.5, 29.0], "elements": "Si O O O O Si O Si O O O O O O O O Si O O O O Si Si O Si Si Si Si O O O O O O O O O Si O O O Si Si O O O Si O Si Si Si Si O O Si O O O O O O O Si Si O O Si Si O Si O O O O O O O Hf O O O O O O Hf Hf Hf Hf Hf Hf Hf O O Hf Hf Hf Hf Hf Hf Hf Hf Hf Hf O O O O O Hf O O O Hf O O Hf O O O O O O O O O O O O O Hf O O Hf O O O O O Hf O O O O O Rb Rb Rb Rb Mg Mg Rb O Rb O O O O", "tags": "0000011001100101111111111000100010000001101111100111010010010100111111102211121211121211122221211111122122122111212211122212221222112222111221121111111111111", "positions_angstrom": [[9.438, 1.567, 7.311], [3.667, 6.087, 7.47], [10.252, 8.343, 5.69], [7.912, 2.169, 7.464], [0.241, 3.894, 8.592], [10.245, 8.305, 12.315], [9.568, 3.712, 15.13], [0.986, 3.529, 7.218], [6.335, 0.138, 7.225], [6.879, 5.706, 11.464], [5.193, 0.989, 11.71], [3.45, 8.221, 8.994], [4.907, 9.695, 5.333], [1.812, 2.247, 10.392], [9.073, 8.654, 8.19], [0.239, 8.321, 18.231], [0.785, 5.476, 12.319], [7.801, 0.906, 11.23], [0.675, 5.392, 10.678], [9.36, 1.693, 13.252], [10.192, 6.715, 12.756], [6.31, 7.072, 10.776], [9.468, 3.316, 13.593], [2.289, 5.614, 12.72], [10.049, 4.902, 9.644], [6.342, 1.71, 7.58], [2.511, 9.424, 8.403], [1.383, 8.343, 5.894], [1.638, 7.88, 15.77], [2.467, 2.821, 7.341], [5.47, 8.047, 7.274], [5.261, 2.635, 6.764], [8.109, 3.996, 12.974], [9.355, 0.16, 6.53], [1.267, 4.969, 6.544], [10.402, 2.577, 6.455], [9.43, 6.233, 8.93], [3.481, 10.419, 5.745], [10.253, 1.352, 8.705], [1.764, 10.261, 9.514], [5.375, 6.546, 9.473], [2.72, 5.62, 6.224], [3.64, 4.626, 16.741], [8.827, 4.149, 10.408], [6.012, 1.682, 9.182], [5.526, 7.908, 11.837], [0.371, 0.913, 16.369], [7.583, 8.795, 5.945], [6.082, 9.27, 6.41], [6.321, 1.605, 10.815], [9.158, 0.569, 12.063], [9.102, 7.728, 9.508], [2.229, 6.995, 5.46], [1.084, 8.806, 13.166], [9.071, 9.065, 6.601], [2.196, 9.582, 5.175], [3.087, 9.744, 14.718], [1.453, 8.596, 7.5], [3.56, 4.339, 5.557], [7.62, 7.81, 10.136], [3.37, 10.364, 7.385], [10.178, 8.217, 10.664], [4.518, 7.212, 8.282], [3.714, 2.834, 6.244], [10.466, 0.533, 11.159], [0.227, 4.007, 12.837], [1.589, 9.144, 14.712], [7.593, 4.276, 11.456], [4.491, 4.181, 15.525], [0.856, 1.118, 9.918], [6.445, 3.218, 11.117], [3.457, 1.497, 5.314], [0.233, 9.79, 21.799], [3.738, 2.016, 22.007], [9.101, 0.591, 19.626], [9.361, 1.41, 16.596], [3.826, 0.772, 17.955], [7.236, 0.544, 23.387], [5.391, 3.377, 20.131], [7.232, 9.79, 21.8], [5.414, 0.641, 20.031], [5.447, 5.924, 19.897], [2.031, 3.406, 20.102], [5.484, 6.951, 23.818], [7.178, 4.796, 19.685], [3.736, 0.542, 23.386], [8.748, 2.112, 18.365], [7.248, 9.994, 19.666], [1.753, 7.038, 17.612], [1.984, 8.381, 22.283], [8.985, 3.134, 22.303], [8.983, 4.508, 23.772], [1.986, 1.694, 23.823], [8.978, 7.281, 18.592], [5.485, 8.381, 22.283], [0.358, 9.824, 19.662], [2.042, 2.028, 18.445], [5.44, 1.998, 18.61], [5.61, 7.455, 18.156], [3.744, 4.87, 19.732], [3.644, 9.846, 19.68], [7.234, 5.8, 23.397], [3.734, 5.801, 23.397], [7.43, 8.618, 18.229], [8.984, 6.95, 23.818], [5.483, 9.755, 23.75], [5.451, 8.647, 19.936], [1.982, 4.508, 23.772], [5.486, 3.133, 22.304], [5.385, 8.26, 16.408], [7.27, 6.137, 18.066], [0.199, 3.173, 18.272], [0.234, 5.8, 23.396], [1.993, 5.89, 19.431], [3.733, 4.541, 21.818], [0.236, 0.544, 23.386], [7.042, 0.887, 18.135], [0.521, 10.264, 15.262], [3.344, 8.473, 18.119], [0.234, 4.542, 21.816], [5.484, 4.509, 23.771], [7.235, 4.542, 21.817], [1.978, 8.688, 20.247], [0.235, 2.019, 22.007], [8.988, 9.753, 23.751], [1.983, 6.95, 23.816], [0.823, 0.385, 17.878], [3.735, 7.264, 22.001], [0.234, 7.264, 21.999], [8.985, 8.38, 22.283], [8.985, 5.892, 20.02], [8.922, 3.388, 20.105], [1.987, 3.133, 22.303], [8.986, 1.693, 23.825], [7.234, 7.264, 22.0], [7.237, 2.018, 22.008], [1.472, 2.141, 16.285], [7.094, 3.382, 18.178], [0.214, 4.7, 19.654], [5.488, 1.693, 23.825], [1.986, 9.755, 23.751], [4.14, 5.891, 17.704], [9.043, 8.63, 20.18], [3.73, 9.789, 21.798], [3.4, 9.568, 11.669], [7.141, 4.958, 15.488], [6.39, 9.8, 13.648], [4.206, 6.731, 14.018], [0.458, 3.996, 16.392], [3.889, 9.486, 16.47], [2.874, 2.608, 13.323], [2.046, 0.696, 19.943], [3.541, 4.218, 10.194], [10.393, 5.844, 17.835], [3.691, 3.454, 18.035], [9.117, 9.494, 12.683], [2.084, 5.1, 16.563]]}, "structure_after_r2SCAN": {"cell_angstrom": [10.5, 10.5, 29.0], "elements": "Si O O O O Si O Si O O O O O O O O Si O O O O Si Si O Si Si Si Si O O O O O O O O O Si O O O Si Si O O O Si O Si Si Si Si O O Si O O O O O O O Si Si O O Si Si O Si O O O O O O O Hf O O O O O O Hf Hf Hf Hf Hf Hf Hf O O Hf Hf Hf Hf Hf Hf Hf Hf Hf Hf O O O O O Hf O O O Hf O O Hf O O O O O O O O O O O O O Hf O O Hf O O O O O Hf O O O O O Rb Rb Rb Rb Mg Mg Rb O Rb O O O O", "tags": "0000011001100101111111111000100010000001101111100111010010010100111111102211121211121211122221211111122122122111212211122212221222112222111221121111111111111", "positions_angstrom": [[9.438, 1.567, 7.311], [3.667, 6.087, 7.47], [10.252, 8.343, 5.69], [7.912, 2.169, 7.464], [0.241, 3.894, 8.592], [10.072, 8.226, 12.231], [9.126, 3.534, 15.101], [0.986, 3.529, 7.218], [6.335, 0.138, 7.225], [6.833, 5.706, 11.457], [5.081, 1.02, 11.712], [3.45, 8.221, 8.994], [4.907, 9.695, 5.333], [1.714, 2.206, 10.494], [9.073, 8.654, 8.19], [-0.161, 8.029, 17.997], [0.564, 5.432, 12.378], [7.677, 0.905, 11.184], [0.554, 5.299, 10.743], [9.241, 1.584, 13.207], [9.916, 6.654, 12.709], [6.275, 7.072, 10.758], [9.224, 3.2, 13.549], [2.036, 5.625, 12.848], [9.984, 4.871, 9.628], [6.342, 1.71, 7.58], [2.511, 9.424, 8.403], [1.383, 8.343, 5.894], [1.384, 7.697, 15.602], [2.467, 2.821, 7.341], [5.47, 8.047, 7.274], [5.261, 2.635, 6.764], [7.898, 3.833, 12.852], [9.355, 0.16, 6.53], [1.267, 4.969, 6.544], [10.402, 2.577, 6.455], [9.43, 6.233, 8.93], [3.481, 10.419, 5.745], [10.253, 1.352, 8.705], [1.754, 10.26, 9.513], [5.359, 6.521, 9.466], [2.72, 5.62, 6.224], [3.255, 4.371, 16.519], [8.714, 4.118, 10.318], [5.935, 1.624, 9.151], [5.491, 7.922, 11.811], [-0.035, 0.662, 16.145], [7.583, 8.795, 5.945], [6.082, 9.27, 6.41], [6.196, 1.599, 10.776], [9.026, 0.495, 11.99], [9.059, 7.709, 9.474], [2.229, 6.995, 5.46], [0.946, 8.671, 13.01], [9.071, 9.065, 6.601], [2.196, 9.582, 5.175], [2.797, 9.656, 14.624], [1.453, 8.596, 7.5], [3.56, 4.339, 5.557], [7.583, 7.798, 10.112], [3.37, 10.364, 7.385], [10.141, 8.176, 10.606], [4.518, 7.212, 8.282], [3.714, 2.834, 6.244], [10.344, 0.45, 11.104], [0.003, 3.976, 12.926], [1.344, 8.976, 14.571], [7.464, 4.242, 11.346], [4.112, 3.928, 15.308], [0.804, 1.075, 9.937], [6.285, 3.239, 10.961], [3.457, 1.497, 5.314], [-0.186, 9.493, 21.556], [3.318, 1.719, 21.765], [8.687, 0.302, 19.377], [8.936, 1.096, 16.36], [3.423, 0.486, 17.731], [6.817, 0.247, 23.145], [4.973, 3.085, 19.892], [6.812, 9.493, 21.558], [5.012, 0.361, 19.802], [5.046, 5.633, 19.688], [1.628, 3.112, 19.869], [5.064, 6.654, 23.576], [6.77, 4.501, 19.444], [3.316, 0.245, 23.144], [8.33, 1.822, 18.117], [6.848, 9.707, 19.426], [1.396, 6.781, 17.408], [1.565, 8.084, 22.041], [8.566, 2.837, 22.061], [8.563, 4.211, 23.53], [1.566, 1.397, 23.58], [8.579, 6.982, 18.357], [5.065, 8.084, 22.041], [-0.056, 9.534, 19.416], [1.633, 1.748, 18.213], [5.033, 1.709, 18.378], [5.22, 7.178, 17.953], [3.344, 4.586, 19.502], [3.235, 9.569, 19.463], [6.814, 5.504, 23.155], [3.314, 5.504, 23.155], [7.039, 8.33, 18.005], [8.564, 6.653, 23.576], [5.064, 9.458, 23.508], [5.055, 8.363, 19.723], [1.563, 4.211, 23.53], [5.066, 2.836, 22.062], [5.022, 8.014, 16.231], [6.868, 5.84, 17.84], [-0.218, 2.883, 18.077], [-0.186, 5.503, 23.154], [1.593, 5.604, 19.224], [3.313, 4.244, 21.576], [-0.184, 0.247, 23.144], [6.622, 0.587, 17.891], [0.162, 10.003, 15.061], [2.989, 8.187, 17.934], [-0.186, 4.245, 21.574], [5.065, 4.212, 23.529], [6.815, 4.246, 21.575], [1.559, 8.393, 20.003], [-0.185, 1.722, 21.765], [8.568, 9.456, 23.509], [1.564, 6.653, 23.574], [0.409, 0.112, 17.65], [3.315, 6.967, 21.759], [-0.186, 6.967, 21.757], [8.565, 8.083, 22.041], [8.581, 5.603, 19.792], [8.49, 3.093, 19.867], [1.567, 2.836, 22.061], [8.566, 1.396, 23.583], [6.815, 6.967, 21.758], [6.817, 1.722, 21.766], [1.049, 1.902, 16.092], [6.676, 3.087, 17.938], [-0.189, 4.418, 19.428], [5.068, 1.396, 23.583], [1.566, 9.458, 23.509], [3.76, 5.62, 17.493], [8.634, 8.335, 19.94], [3.31, 9.492, 21.556], [3.325, 9.532, 11.664], [6.715, 4.721, 15.239], [6.276, 9.825, 13.664], [4.114, 6.626, 13.855], [0.068, 3.822, 16.262], [3.56, 9.277, 16.337], [2.585, 2.448, 13.208], [1.632, 0.404, 19.707], [3.387, 4.209, 10.141], [10.01, 5.545, 17.616], [3.274, 3.184, 17.79], [8.95, 9.417, 12.587], [1.709, 4.872, 16.358]]}, "run_times": ["melt and quench of 2 cells with the learned potential PET-MAD, 64 runs (157 atoms): 2,213 to 6,063 s each on 4 vCPUs (AMD EPYC, Intel Xeon).", "r²SCAN relaxation, 122 runs (157 atoms): 121 to 1,077 s each on 16 vCPUs (AMD EPYC, Intel Xeon).", "HSE06 single point, 4 runs (157 atoms): 434 to 821 s each on 16 vCPUs (AMD EPYC, Intel Xeon)."]}